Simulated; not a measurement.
{"material": "amorphous SiO₂/largely crystalline HfO₂ with an oxide layer of 50% Ba and 50% Nb", "family": "dipole layers between amorphous silica and largely crystalline hafnia", "design": {"dopant": "Ba", "codopant": "Nb", "share": 50}, "added_cations_1e14_per_cm2": {"Ba": 3.63, "Nb": 3.63}, "method": "Learned potentials made this structure. NEP89 quenched the two films, and PET-MAD relaxed them, and then, with every mass set to 25 u, melted the middle of the stack at 5000 K, held it at 3200 K for 4.5 ps, cooled it to 1400 K in 9 ps and then to 100 K, and relaxed it. r²SCAN at 500 eV (PAW, Γ point, dipole correction) then relaxed it for up to 12 steps, towards 0.12 eV/Å. Atoms tagged 0 stayed where the potentials put them, and those tagged 2 moved as one body. The undoped stacks' and crystalline oxides' values were calculated beforehand in the DFT code, with the same PAW files. A threshold shift is the vacuum step of a blank, which is the same stack with a layer of HfO₂, less this stack's.", "check_against_measurements": "This method missed its check: for six elements, differences between mean shifts were 0.32 V off, where 0.25 was allowed and predicting no change gives 0.44. That supports a large change's direction, and not its size. The other quantities are unchecked. No measured shift was compared for Ba. No measured shift was compared for Nb.", "limits": "There is no silicon channel, gate metal or fixed charge, and the layer was put at the interface by hand. The potentials have no explicit long-range electrostatics. PET-MAD's energies favour large dipoles more than r²SCAN's do, so it probably exaggerates differences between layers. The slab's free faces can set its gap. The melt's height is fixed by an assumed volume for each oxide, which the added thickness mostly repeats.", "note": "This is one small glass. Its step scatters from glass to glass by 0.6 to 1.2 V, depending on the layer, so only the mean of many is a prediction. A state's shares are as the DFT code divides it among the atoms, and another division would give other shares.", "zero_of_the_shifts": "The blank only adds HfO₂ to HfO₂, which should shift nothing, yet its vacuum step lies 0.26 ± 0.05 V from that of the stack with no layer, for an unknown cause. So the zero of these shifts is unsure by about that much, and those from the blank were mostly more negative than the measured ones.", "threshold_shift_of_all_cells_V": {"mean": -0.804, "standard_error": 0.074, "cells": 128, "mean_from_the_stack_with_no_layer": -0.539}, "r2SCAN": {"vacuum_step_hafnia_less_silica_eV": -0.391, "slab_gap_eV": 3.966, "highest_filled_state_shares": {"Si": 0.0, "O": 0.93, "Hf": 0.05, "Ba": 0.01, "Nb": 0.01}, "lowest_empty_state_shares": {"Si": 0.01, "O": 0.33, "Hf": 0.02, "Ba": 0.01, "Nb": 0.62}, "threshold_shift_V": -1.751, "largest_force_left_eV_per_angstrom": 0.084, "dopants": {"Ba": {"effective_coordination_number": 5.89, "oxygen_bond_angstrom": 2.739, "share_of_its_oxygens_on_Si": 0.25, "share_of_its_oxygens_on_Hf": 0.54}, "Nb": {"effective_coordination_number": 4.16, "oxygen_bond_angstrom": 1.899, "share_of_its_oxygens_on_Si": 0.28, "share_of_its_oxygens_on_Hf": 0.44}}, "Si_O_Si_bridges": 45, "oxygens_on_one_Si": 6, "O_O_bonds": 0}, "structure_from_the_learned_potentials": {"cell_angstrom": [10.5, 10.5, 30.0], "elements": "Si Si O O O Si O Si Si O O Si O O Si O O O O O O Si O O Si Si Si Si O O O Si O O O O Si O Si O O O O O Si O O O Si O O Si O Si O O Si O O O Si O Si O O O O O Si O Si O Hf O Hf O O O O O O O O O Hf Hf Hf Hf O O O O O O O Hf Hf Hf O O O O O Hf Hf O O O O Hf O Hf O O O Hf O Hf Hf O Hf O O Hf O O O O Hf Hf Hf O Hf O O O O O Hf O Hf O O O O O O Ba O Nb O Nb O Nb Ba O O O O Ba O Nb O Ba O O", "tags": "1101001110111000010010110100001001100010000000110111110001011111001110111111111111212121212221121122212222212222121221221212122121211121211112221111111111111111111111", "positions_angstrom": [[9.291, 6.449, 11.953], [5.741, 7.554, 9.634], [6.332, 1.3, 5.337], [3.875, 3.121, 11.697], [5.314, 8.679, 8.544], [4.929, 1.329, 6.19], [2.576, 10.19, 12.587], [7.763, 3.919, 10.684], [1.542, 8.87, 12.572], [9.841, 3.925, 7.064], [6.206, 3.853, 11.075], [8.888, 1.171, 11.844], [1.272, 3.165, 11.56], [1.359, 10.039, 5.583], [8.41, 9.022, 7.531], [3.289, 8.158, 5.764], [5.456, 6.79, 6.56], [8.375, 5.248, 11.414], [3.045, 9.826, 7.776], [9.927, 9.384, 7.102], [4.514, 6.654, 10.181], [8.284, 3.799, 7.525], [2.096, 1.052, 10.159], [9.909, 7.719, 15.596], [10.483, 0.13, 6.228], [9.388, 8.366, 14.237], [7.74, 1.018, 6.111], [6.879, 6.454, 7.254], [4.402, 2.863, 6.27], [0.426, 1.409, 7.099], [10.317, 1.028, 11.106], [3.821, 6.833, 6.543], [3.861, 0.31, 5.5], [2.561, 4.982, 12.972], [2.144, 7.525, 13.301], [8.003, 7.577, 6.926], [0.567, 2.962, 7.49], [3.082, 6.84, 8.021], [0.877, 2.07, 10.441], [7.867, 2.301, 7.098], [8.279, 9.181, 9.123], [9.19, 0.723, 5.357], [6.716, 6.516, 8.874], [3.444, 5.372, 5.916], [4.472, 10.071, 8.55], [1.948, 3.514, 6.916], [7.645, 8.035, 18.873], [4.106, 10.142, 10.156], [2.856, 9.693, 6.146], [8.785, 6.946, 13.44], [8.381, 2.553, 11.22], [3.476, 5.787, 9.236], [6.547, 8.201, 10.898], [1.389, 6.039, 13.335], [8.104, 3.951, 9.117], [0.556, 2.949, 9.108], [3.469, 4.04, 6.866], [5.507, 9.473, 14.126], [7.447, 10.14, 6.893], [8.021, 10.299, 11.466], [5.391, 3.187, 12.354], [1.666, 8.877, 10.903], [2.595, 4.093, 11.613], [0.34, 6.059, 12.076], [3.98, 4.497, 8.371], [5.157, 0.792, 7.724], [2.507, 5.128, 10.34], [8.689, 1.222, 13.431], [2.653, 10.233, 10.904], [7.414, 4.981, 6.83], [8.034, 8.896, 10.665], [9.128, 7.784, 11.057], [7.643, 6.728, 20.504], [0.066, 10.367, 17.782], [7.683, 1.455, 20.423], [1.585, 10.435, 20.029], [9.351, 2.846, 21.007], [5.875, 9.227, 17.113], [4.059, 10.329, 19.169], [2.439, 7.6, 20.938], [6.851, 1.231, 15.482], [9.357, 8.127, 20.954], [2.412, 9.674, 24.655], [5.947, 8.116, 20.99], [2.41, 2.989, 23.129], [2.386, 3.655, 18.794], [5.91, 8.238, 23.135], [9.333, 9.308, 19.142], [4.161, 6.835, 22.649], [4.685, 7.243, 15.776], [9.412, 9.67, 24.66], [7.66, 9.357, 22.842], [2.41, 1.613, 24.602], [9.695, 4.871, 17.244], [7.708, 2.894, 18.954], [4.163, 0.324, 24.227], [5.922, 9.383, 19.247], [9.408, 4.264, 19.285], [2.411, 6.864, 24.604], [0.661, 9.357, 22.839], [0.664, 6.836, 22.648], [4.077, 0.638, 15.711], [0.66, 4.107, 22.836], [5.911, 2.99, 23.129], [7.662, 0.323, 24.228], [2.408, 4.422, 24.656], [7.659, 6.837, 22.649], [7.624, 5.405, 18.946], [4.16, 1.586, 22.645], [7.661, 5.573, 24.228], [0.663, 1.585, 22.644], [9.411, 2.989, 23.129], [9.436, 0.297, 20.549], [5.912, 4.418, 24.658], [0.336, 2.748, 18.921], [4.16, 5.573, 24.23], [7.662, 1.585, 22.645], [6.033, 6.804, 17.182], [0.662, 5.573, 24.227], [9.411, 6.86, 24.602], [0.539, 1.568, 20.564], [4.161, 4.108, 22.841], [0.994, 5.185, 19.402], [9.411, 8.239, 23.133], [3.721, 5.013, 19.688], [4.164, 9.36, 22.838], [9.411, 1.609, 24.598], [2.52, 4.273, 17.026], [2.412, 8.24, 23.132], [4.291, 1.435, 20.442], [0.662, 0.324, 24.225], [4.874, 7.513, 18.779], [4.253, 6.712, 20.523], [7.636, 0.079, 18.829], [5.91, 9.667, 24.663], [5.492, 4.945, 17.481], [9.412, 4.42, 24.656], [2.431, 2.504, 20.873], [5.899, 4.159, 19.319], [5.968, 5.541, 20.819], [0.582, 6.843, 20.475], [5.912, 1.608, 24.596], [7.662, 4.108, 22.839], [5.908, 6.859, 24.604], [5.911, 1.675, 12.785], [0.666, 5.646, 14.697], [8.131, 9.343, 14.318], [4.473, 3.135, 15.848], [4.424, 2.686, 18.878], [4.526, 9.436, 15.864], [5.926, 2.774, 20.974], [6.878, 0.393, 13.94], [5.415, 4.173, 13.599], [1.986, 10.368, 18.173], [9.182, 1.965, 16.452], [9.374, 5.608, 20.767], [5.994, 0.302, 20.738], [0.348, 7.93, 18.835], [2.315, 1.574, 17.804], [1.818, 6.688, 16.909], [8.789, 4.1, 14.774], [9.226, 5.603, 15.594], [7.484, 6.385, 15.844], [5.869, 6.688, 13.525], [2.809, 9.12, 16.895], [0.063, 9.028, 13.247]]}, "structure_after_r2SCAN": {"cell_angstrom": [10.5, 10.5, 30.0], "elements": "Si Si O O O Si O Si Si O O Si O O Si O O O O O O Si O O Si Si Si Si O O O Si O O O O Si O Si O O O O O Si O O O Si O O Si O Si O O Si O O O Si O Si O O O O O Si O Si O Hf O Hf O O O O O O O O O Hf Hf Hf Hf O O O O O O O Hf Hf Hf O O O O O Hf Hf O O O O Hf O Hf O O O Hf O Hf Hf O Hf O O Hf O O O O Hf Hf Hf O Hf O O O O O Hf O Hf O O O O O O Ba O Nb O Nb O Nb Ba O O O O Ba O Nb O Ba O O", "tags": "1101001110111000010010110100001001100010000000110111110001011111001110111111111111212121212221121122212222212222121221221212122121211121211112221111111111111111111111", "positions_angstrom": [[9.323, 6.646, 11.957], [5.766, 7.573, 9.645], [6.332, 1.3, 5.337], [3.939, 3.371, 11.76], [5.314, 8.679, 8.544], [4.929, 1.329, 6.19], [2.632, 10.341, 12.571], [7.828, 4.091, 10.692], [1.566, 9.054, 12.54], [9.841, 3.925, 7.064], [6.278, 4.091, 11.086], [8.924, 1.325, 11.799], [1.318, 3.251, 11.585], [1.359, 10.039, 5.583], [8.41, 9.022, 7.531], [3.289, 8.158, 5.764], [5.456, 6.79, 6.56], [8.47, 5.458, 11.317], [3.045, 9.826, 7.776], [9.927, 9.384, 7.102], [4.535, 6.674, 10.174], [8.284, 3.799, 7.525], [2.19, 1.192, 10.165], [9.908, 8.181, 15.542], [10.483, 0.13, 6.228], [9.367, 8.666, 14.129], [7.74, 1.018, 6.111], [6.879, 6.454, 7.254], [4.402, 2.863, 6.27], [0.426, 1.409, 7.099], [10.358, 1.115, 11.086], [3.821, 6.833, 6.543], [3.861, 0.31, 5.5], [2.497, 5.137, 13.014], [2.168, 7.728, 13.293], [8.003, 7.577, 6.926], [0.567, 2.962, 7.49], [3.082, 6.84, 8.021], [0.932, 2.157, 10.464], [7.867, 2.301, 7.098], [8.279, 9.181, 9.123], [9.19, 0.723, 5.357], [6.716, 6.516, 8.874], [3.444, 5.372, 5.916], [4.472, 10.071, 8.55], [1.948, 3.514, 6.916], [7.687, 8.804, 18.88], [4.155, 10.205, 10.151], [2.856, 9.693, 6.146], [8.852, 7.13, 13.461], [8.505, 2.778, 11.284], [3.493, 5.804, 9.238], [6.55, 8.296, 10.89], [1.386, 6.26, 13.349], [8.104, 3.951, 9.117], [0.556, 2.949, 9.108], [3.469, 4.04, 6.866], [5.489, 9.959, 14.148], [7.447, 10.14, 6.893], [7.978, 10.541, 11.318], [5.448, 3.561, 12.411], [1.703, 9.03, 10.876], [2.596, 4.242, 11.662], [0.376, 6.273, 12.061], [3.98, 4.497, 8.371], [5.157, 0.792, 7.724], [2.486, 5.213, 10.34], [8.779, 1.357, 13.385], [2.713, 10.359, 10.898], [7.414, 4.981, 6.83], [8.011, 9.062, 10.675], [9.14, 8.027, 11.147], [7.658, 7.515, 20.528], [0.131, 11.107, 17.849], [7.704, 2.228, 20.458], [1.732, 11.312, 20.048], [9.379, 3.642, 21.022], [5.926, 9.948, 17.123], [4.108, 11.118, 19.119], [2.466, 8.386, 20.938], [7.044, 1.56, 15.537], [9.385, 8.924, 20.973], [2.439, 10.491, 24.67], [5.974, 8.915, 20.999], [2.437, 3.807, 23.145], [2.407, 4.458, 18.827], [5.936, 9.056, 23.151], [9.366, 10.066, 19.183], [4.187, 7.652, 22.665], [4.734, 7.91, 15.865], [9.438, 10.487, 24.675], [7.687, 10.174, 22.858], [2.436, 2.43, 24.617], [9.677, 5.434, 17.264], [7.727, 3.663, 18.995], [4.189, 1.141, 24.242], [5.958, 10.159, 19.238], [9.414, 5.019, 19.322], [2.438, 7.681, 24.62], [0.687, 10.174, 22.855], [0.69, 7.653, 22.664], [4.135, 1.26, 15.609], [0.687, 4.924, 22.852], [5.937, 3.807, 23.145], [7.688, 1.14, 24.243], [2.435, 5.239, 24.672], [7.686, 7.654, 22.664], [7.61, 6.198, 18.952], [4.186, 2.403, 22.661], [7.688, 6.39, 24.244], [0.69, 2.402, 22.659], [9.438, 3.806, 23.145], [9.487, 1.092, 20.551], [5.939, 5.235, 24.674], [0.387, 3.518, 18.952], [4.187, 6.391, 24.246], [7.689, 2.402, 22.66], [6.116, 7.472, 17.26], [0.688, 6.39, 24.243], [9.438, 7.677, 24.618], [0.584, 2.359, 20.597], [4.188, 4.925, 22.857], [1.017, 5.968, 19.41], [9.438, 9.056, 23.149], [3.766, 5.789, 19.723], [4.191, 10.177, 22.854], [9.438, 2.426, 24.614], [2.576, 5.074, 17.062], [2.439, 9.057, 23.148], [4.291, 2.2, 20.465], [0.688, 1.141, 24.241], [4.944, 8.251, 18.807], [4.283, 7.496, 20.553], [7.681, 0.86, 18.844], [5.937, 10.485, 24.679], [5.517, 5.634, 17.501], [9.438, 5.237, 24.672], [2.461, 3.339, 20.896], [5.891, 4.932, 19.372], [5.995, 6.325, 20.864], [0.612, 7.615, 20.492], [5.939, 2.425, 24.612], [7.688, 4.925, 22.855], [5.935, 7.676, 24.62], [6.017, 2.083, 12.867], [0.637, 6.003, 14.725], [8.012, 9.492, 14.043], [4.455, 3.754, 15.946], [4.418, 3.443, 18.903], [4.55, 10.061, 15.902], [5.929, 3.548, 20.991], [6.935, 0.772, 13.98], [5.441, 4.633, 13.583], [2.078, 11.155, 18.168], [9.201, 2.578, 16.657], [9.389, 6.402, 20.767], [6.008, 1.087, 20.73], [0.359, 8.68, 18.855], [2.364, 2.336, 17.684], [1.734, 7.432, 16.867], [8.692, 4.525, 14.851], [9.193, 6.057, 15.581], [7.497, 6.934, 15.862], [5.91, 7.234, 13.658], [2.814, 9.836, 16.92], [0.086, 9.273, 13.172]]}, "run_times": ["melt and quench of 2 cells with the learned potential PET-MAD, 64 runs (166 atoms): 2,887 to 5,037 s each on 4 vCPUs (AMD EPYC, Intel Xeon).", "r²SCAN relaxation, 128 runs (166 atoms): 111 to 1,310 s each on 16 vCPUs (AMD EPYC, Intel Xeon).", "HSE06 single point, 4 runs (166 atoms): 377 to 458 s each on 16 vCPUs (AMD EPYC)."]}